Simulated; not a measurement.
{"formula": "HfZr4Fe5", "space_group": "P4/mmm", "property": "electric field gradients and quadrupole couplings", "method": {"name": "r²SCAN", "program": "dft", "known_error": "In our tests on 74 crystals, none a known magnet or with a U, 83 quadrupole couplings lay typically 10% from the measured ones, but small ones can be far off, and in four salts with nearly degenerate d orbitals Fe's Mössbauer splittings were mostly 1.6 to 3 times too large."}, "notes": ["The gradients are for atoms at rest. Vzz is the tensor's principal value of largest size. A coupling is the size of eQVzz/h, for the isotope's tabulated quadrupole moment Q (Stone, IAEA, INDC(NDS)-0833, 2021). A site's number counts its element's sites in the structure's order.", "Spin–orbit coupling is left out, which can move the gradients at and beside Hf. In our tests it moved some heavy elements' by next to nothing, and Bi's in Bi₂Se₃ by over half.", "The gradients are those of the magnetic state, whose order, uneven filling of the orbitals or slight distortion can give a site a gradient or an asymmetry that the structure's symmetry forbids. Where it makes a site's atoms differ, the largest is given. An NQR line leaves out the hyperfine field of that order, which would split it.", "The remaining notes are on the crystal's structure and ground state.", "r²SCAN puts the magnetic metals Cr, Fe and Co too low in energy beside many of their compounds, so one that has been made can seem unstable, most of all where that element is among its competing phases.", "r²SCAN can give a metal moments that are too large, or that the real one lacks, and can choose the wrong order."], "structure": {"cell": {"a": 3.19, "c": 15.711}, "sites": [["Hf", "1a", 0, 0, 0], ["Zr", "2g", 0, 0, 0.1987], ["Zr", "2g", 0, 0, 0.3996], ["Fe", "1d", 0.5, 0.5, 0.5], ["Fe", "2h", 0.5, 0.5, 0.0984], ["Fe", "2h", 0.5, 0.5, 0.2992]], "relaxed_in": "r²SCAN", "starting_structure": "a calculated one from the Alexandria database"}, "values": {"sites": {"Hf": {"Vzz_1e21_V_per_m2": 5.14, "asymmetry": 0.0, "Vzz_axis": "along c", "isotope": "177Hf", "quadrupole_coupling_size_MHz": 419, "highest_NQR_line_MHz": 89.7}, "Zr1": {"Vzz_1e21_V_per_m2": 0.99, "asymmetry": 0.0, "isotope": "91Zr", "quadrupole_coupling_size_MHz": 4.23, "highest_NQR_line_MHz": 1.27}, "Zr2": {"Vzz_1e21_V_per_m2": 1.27, "asymmetry": 0.0, "isotope": "91Zr", "quadrupole_coupling_size_MHz": 5.42, "highest_NQR_line_MHz": 1.63}, "Fe1": {"Vzz_1e21_V_per_m2": -0.77, "asymmetry": 0.0}, "Fe2": {"Vzz_1e21_V_per_m2": -0.9, "asymmetry": 0.0}, "Fe3": {"Vzz_1e21_V_per_m2": -0.84, "asymmetry": 0.0}}}, "ground_state": {"method": "r²SCAN", "program": "dft", "energy_above_hull_meV_per_atom": 118, "magnetic_order": "antiferromagnetic"}, "notes_on_the_results": {"notes": ["At Zr1, Zr2, Fe1, Fe2 and Fe3, a coarser mesh of k-points may change the gradient by up to a quarter, or by 0.04 × 10²¹ V/m² where it is small."]}, "run_times": {"this_property": ["r²SCAN single point with electric field gradients, 2 runs (20 atoms, spin-polarised): 1.8 min (288 k-points) and 2.0 min (578 k-points) on 16 vCPUs (AMD EPYC)."]}}